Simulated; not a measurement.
{"subject": "Segregation of Cl in place of Al to the coincidence interface of Al3Sc(111) with N-terminated wurtzite AlN(000-1)", "series": ["Guests in place of Al at the coincidence interface of Al3Sc(111) with N-terminated wurtzite AlN(000-1), in which the guest changes", "Cl in place of Al at the interfaces of Al3Sc (L12), in which the other material or the faces that meet changes"], "method": "Plane-wave PAW r²SCAN, at a cutoff of 510 eV, with no spin–orbit coupling, zero-point energy or entropy. The periodic cell has 212 sites and one guest for every 1.16 nm² of the interface, 11.6 Å from its images. Its size is fixed, and its second interface, whose atoms are held, is 16.5 Å away across the Al3Sc. The learned potential PET-MAD proposed forms at the interface from 85 starts. r²SCAN relaxed 10 of those forms, mostly the likeliest to be lowest. The perfect crystal, in a cell of 108 sites, was searched likewise. Throughout, the perfect crystal included, the guest replaces one Al atom. It may prefer another sort of site, which isn't compared here. A guest beside a vacancy wasn't tried, and a large one may lie lower there. Nor was it tried on the sites of the AlN or inside that, where it may lie lower. Relaxations ran to 0.015 eV/Å, looser than the program's default, on 4 k-points with a Gaussian smearing of 0.25 eV. Each energy is a single point on 20 k-points, at a smearing of 0.15 eV, with a search for lower electronic states, extrapolated to no smearing. In those the program solves a few k-points and interpolates to the rest, which isn't its default, and the search's trials take a coarser mesh. The other cells' meshes are about as dense. The other methods are such single points on r²SCAN's lowest structures, scaled to their own volume of Al3Sc: PBEsol (480 eV, lengths × 0.9961) and RPBE (480 eV, lengths × 1.0128). Neighbours are an element's atoms up to 1.25 times as far as its nearest. A Bader charge is left out where the program warned that the basins are ill-defined. A segregation energy is a form's energy less that of the guest's lowest form in the perfect crystal, so a negative one means that the interface binds it. Whether the guest would dissolve or precipitate isn't tested.", "known_errors": "In our tests on 6 cases at interfaces, twice the area moved the lowest segregation energy by 0.04 eV on average (8% of the mean size, and at most 0.11 eV), and the change in the work of separation by 0.07 eV on average (8% of the mean size, and at most 0.18 eV). Harder searches on other potentials found a form over 0.05 eV lower, in the bulk or at the interface, in none of 20 random cases, and on the faces in 4 of 20. None of those tests had a compound wire or SiO2. ", "lab_check": "Too few measurements could be compared to pass or fail our segregation energies at interfaces. Against the only one, a loosely measured enthalpy at Al's interface with Al₂O₃, r²SCAN bound the guest too weakly, by 57% of the measured size.", "clean_interface": {"method": "r²SCAN", "surface_cells_of_wire_and_partner": [4, 13], "angle_between_their_shortest_lattice_vectors_deg": 13.9, "wire_strain_percent": 0, "partner_principal_strains_percent": [3.2, 3.2], "wire_thickness_A": 16.5, "partner_thickness_A": 10.2, "wire_atoms_in_a_full_layer": 16, "wire_atoms_added_at_the_interface": 12, "wires_outer_layers": [{"atoms": 13, "spacing_from_the_partners_first_layer_A": 1.99}], "pairs_across_the_interface": {"Al-Al": {"shortest_A": 2.93}, "Al-N": {"shortest_A": 1.93, "within_2.3_A": {"pairs_per_nm2": 7.8, "mean_A": 1.95}}, "Sc-Al": {"shortest_A": 3.04, "within_3.49_A": {"pairs_per_nm2": 10.4, "mean_A": 3.22}}, "Sc-N": {"shortest_A": 2.09, "within_2.89_A": {"pairs_per_nm2": 3.5, "mean_A": 2.11}}}, "work_of_separation_J_m2": 3.52, "parted_face": "The faces keep the interface's own arrangement or number of atoms, so they aren't both perfect.", "work_of_adhesion_against_a_perfect_face_J_m2": 3.15, "work_of_parting_one_layer_within_the_wire_J_m2": 1.97, "found_by": "learned potentials' searches over translations and the number of the wire's formula units, with the lowest forms relaxed in r²SCAN. The orientation and termination were chosen, and the interface was kept sharp.", "antisites": "Unlike atoms of the wire have changed places beside the clean interface, so some may lie on the other element's sites. Sites here are named by their atoms in the clean cell. So a guest or vacancy in such an atom's place is really on the other sublattice, and its binding includes that antisite's removal, while the other element in its place restores the crystal's order."}, "in_the_perfect_crystal": [{"form": "in place of Al", "r²SCAN": {"site_without_the_guest": {"neighbours": "4 Sc at a mean 2.89 Å and 8 Al at a mean 2.89 Å", "Voronoi_volume_A3": 17.1}, "guest_off_that_site_A": 0.39, "guest_to_neighbours_A": {"Al": [2.73, 2.76, 2.87, 2.89, 3.19, 3.21, 3.28, 3.3], "Sc": [2.74, 2.84, 2.89, 3.0]}, "guest_Voronoi_volume_A3": 18.1, "largest_move_of_the_host_A": 0.17, "guest_Bader_charge_e": -1.0}}], "at_the_interface": [{"form": "in place of Al, 1.2 Å from the plane", "such_places_per_nm2": 0.86, "r²SCAN": {"site_without_the_guest": {"neighbours": "1 N at a mean 1.96 Å and 8 Al at a mean 3.03 Å", "Voronoi_volume_A3": 18.8}, "guest_off_that_site_A": 1.11, "guest_to_neighbours_A": {"Al": [2.4, 2.94], "Sc": [2.53, 2.6], "N": [2.87, 3.12, 3.46]}, "guest_Voronoi_volume_A3": 21.1, "largest_move_of_the_host_A": 0.57, "guest_Bader_charge_e": -0.94, "segregation_energy_eV": -2.43}}, {"form": "in place of Al, 1.2 Å from the plane", "such_places_per_nm2": 0.86, "r²SCAN": {"site_without_the_guest": {"neighbours": "1 N at a mean 1.96 Å and 8 Al at a mean 3.03 Å", "Voronoi_volume_A3": 18.8}, "guest_off_that_site_A": 1.1, "guest_to_neighbours_A": {"Al": [2.39, 2.93], "Sc": [2.53, 2.61], "N": [2.86, 3.13, 3.45]}, "guest_Voronoi_volume_A3": 21.1, "largest_move_of_the_host_A": 0.57, "guest_Bader_charge_e": -0.94, "segregation_energy_eV": -2.4}}, {"form": "in place of Al, 1.2 Å from the plane (the roomiest site)", "such_places_per_nm2": 0.86, "r²SCAN": {"site_without_the_guest": {"neighbours": "1 N at a mean 1.95 Å and 8 Al at a mean 3.03 Å", "Voronoi_volume_A3": 18.8}, "guest_off_that_site_A": 1.13, "guest_to_neighbours_A": {"Al": [2.38, 2.94], "Sc": [2.52, 2.61], "N": [2.85, 3.13, 3.47]}, "guest_Voronoi_volume_A3": 21.1, "largest_move_of_the_host_A": 0.54, "guest_Bader_charge_e": -0.95, "segregation_energy_eV": -2.29}}, {"form": "in place of Al, 2.9 Å from the plane", "such_places_per_nm2": 0.86, "r²SCAN": {"site_without_the_guest": {"neighbours": "7 Al at a mean 2.89 Å and 3 Sc at a mean 2.87 Å", "Voronoi_volume_A3": 18.3}, "guest_off_that_site_A": 1.36, "guest_to_neighbours_A": {"Al": [2.4, 2.79, 2.98], "Sc": [2.49, 2.5]}, "guest_Voronoi_volume_A3": 20.5, "largest_move_of_the_host_A": 0.56, "guest_Bader_charge_e": -1.04, "segregation_energy_eV": -2.02}}, {"form": "in place of Al, 2.9 Å from the plane", "such_places_per_nm2": 0.86, "r²SCAN": {"site_without_the_guest": {"neighbours": "7 Al at a mean 2.88 Å and 3 Sc at a mean 2.87 Å", "Voronoi_volume_A3": 18.3}, "guest_off_that_site_A": 1.34, "guest_to_neighbours_A": {"Al": [2.4, 2.8, 2.97], "Sc": [2.5, 2.5]}, "guest_Voronoi_volume_A3": 20.5, "largest_move_of_the_host_A": 0.55, "guest_Bader_charge_e": -1.04, "segregation_energy_eV": -1.99}}, {"form": "in place of Al, 2.9 Å from the plane", "such_places_per_nm2": 0.86, "r²SCAN": {"site_without_the_guest": {"neighbours": "7 Al at a mean 2.88 Å and 3 Sc at a mean 2.87 Å", "Voronoi_volume_A3": 18.3}, "guest_off_that_site_A": 1.36, "guest_to_neighbours_A": {"Al": [2.4, 2.8, 2.98], "Sc": [2.5, 2.5]}, "guest_Voronoi_volume_A3": 20.5, "largest_move_of_the_host_A": 0.54, "guest_Bader_charge_e": -1.04, "segregation_energy_eV": -1.98}}, {"form": "in place of Al, 3.4 Å from the plane (the tightest site)", "such_places_per_nm2": 0.86, "r²SCAN": {"site_without_the_guest": {"neighbours": "8 Al at a mean 2.92 Å and 4 Sc at a mean 2.89 Å", "Voronoi_volume_A3": 17.3}, "guest_off_that_site_A": 0.81, "guest_to_neighbours_A": {"Sc": [2.5, 2.55], "Al": [2.64, 2.75, 3.06, 3.16, 3.27]}, "guest_Voronoi_volume_A3": 19.2, "largest_move_of_the_host_A": 0.69, "segregation_energy_eV": -0.92}}], "lowest_form": {"segregation_energy_eV": {"r²SCAN": -2.43, "PBEsol": -1.9, "RPBE": -2.0}, "agreement": "The methods agree on the sign. In r²SCAN, PBEsol and RPBE the interface binds the guest. They span 0.53 eV, or 22% of the largest."}, "cohesion": {"method": "The cell is parted between its two materials by 13 Å of vacuum, with a dipole correction, and relaxed. The change in the work of separation is the guest's energy on the faces less that in its lowest form at the interface (Rice and Wang's measure), so a positive one strengthens it and a negative one embrittles it. This is ideal brittle parting, with no plasticity, and it matters only as far as the guest gathers there. r²SCAN relaxed 5 forms on the faces, all but one from the potential. The two materials stay joined at the cell's second interface.", "lab_check": "This sort missed its lab check, of the sign of a guest's effect on adhesion. With the guest in the lowest form that counted on either face, r²SCAN (in some cases r²SCAN+rVV10) had the right sign in 12 of 13 cases where it lowers a measured adhesion, and in 6 of 11 where it raises one (3 of 11 before we found values on oxides' faces unsound, and stopped counting them). With the guest kept on the wire's face those were 9 of 13 and 9 of 11. Most of the measurements are loose, and a bare face can be far more reactive than a real one.", "doubts": ["Some of these results are doubtful; see the notes after them."], "with_the_guest_on_the_face_of_the_wire": {"form": "1.6 Å beyond the outermost plane of the face of Al3Sc, with one Al site left empty 2.8 Å away", "r²SCAN": {"site_without_the_guest": {"neighbours": "3 Al at a mean 2.67 Å and 4 Sc at a mean 3.40 Å"}, "guest_off_that_site_A": 2.76, "guest_to_neighbours_A": {"Sc": [2.33]}, "largest_move_of_the_host_A": 0.23, "guest_Bader_charge_e": -0.73, "change_in_work_function_eV": 0.48, "segregation_energy_eV": -4.47}}, "with_the_guest_on_the_face_of_the_other_material": {"form": "1.9 Å beyond the outermost plane of the face of AlN, with one Al site left empty on the other face", "r²SCAN": {"site_without_the_guest": {"neighbours": "3 Al at a mean 2.67 Å and 4 Sc at a mean 3.40 Å"}, "guest_to_neighbours_A": {"N": [1.8]}, "largest_move_of_the_host_A": 0.24, "guest_Bader_charge_e": -0.1, "change_in_work_function_eV": 0.12}}, "notes_on_the_results": {"doubts": ["In r²SCAN, PBEsol and RPBE, on the faces, the cell without the guest is magnetic, and the guest can change its moments.", "The clean Al3Sc parts more easily within itself, so this isn't where the joint would break, and its own atoms may also gain by staying on the other face.", "So its faces are metastable, and the value of a guest that disturbs them is unsure by up to about 0.4 eV."]}}, "structure": {"about": "The lowest form at the interface, relaxed in r²SCAN, in Å, from the guest outwards. The interface is normal to z.", "cell": [[11.558, 0.0, 0.0], [-5.779, 10.01, 0.0], [0.436, -1.821, 26.687]], "atoms": "Cl 0.00 0.00 0.00; Al 0.61 -0.42 -2.28; Sc -2.49 -0.39 -0.13; Sc 0.19 -2.59 0.15; N 0.82 0.42 2.72; Al -0.54 -0.85 2.76; N -2.32 -0.37 2.05; Al -0.81 2.15 -2.38; Sc -1.67 2.97 0.10; N -0.07 -2.65 2.22; Al 0.37 2.22 2.76; Al 2.09 2.13 -1.96; Al -0.95 -2.74 -2.30; N -1.41 2.72 2.17; Al 2.59 -0.10 2.81; Al 3.24 -2.01 0.28; Al 2.00 -2.82 -2.09; Al 3.84 1.27 0.27; Al -2.74 1.42 2.66; Al 2.00 3.61 0.28; Sc 3.54 -0.33 -2.15; N 3.03 -1.87 2.23; N 1.71 3.50 2.18; Al 1.71 -3.16 2.76; Al -3.46 2.09 -2.13; N 3.91 1.17 2.20; Al -2.99 -3.55 0.22; Al -0.85 -1.14 -4.52; Sc 0.69 1.33 -4.53; Al -3.61 -1.65 2.69; N -0.60 -0.92 4.67; Al -1.39 -3.95 2.72; Al 0.80 0.43 4.93; Al -3.76 -2.60 -2.13; Al -4.74 1.82 0.20; Al 2.09 -1.16 -4.55; N -3.18 -3.47 2.15; Sc 0.67 4.73 -2.04; Al 2.22 -4.72 0.29; N 0.35 2.32 4.67; Al -2.23 1.31 -4.54; Al 3.49 2.97 2.73; N -4.55 1.96 2.14; N 2.68 -0.11 4.74; Al -5.01 -0.22 -2.24; N -2.73 1.43 4.58; Al -2.19 4.66 -2.14; Al -1.85 4.52 2.74; Al -2.32 -0.36 5.17; Al -0.09 -2.67 5.17; Al 0.61 -3.65 -4.51; N 2.15 -4.96 2.23; Al 3.55 1.35 -4.47; N 1.70 -3.17 4.65; Al -3.66 -1.11 -4.50; Al -0.79 3.86 -4.53; Al -1.42 2.74 5.16; Al 4.80 -2.42 2.75; Al 4.97 -2.77 -2.12; N -3.62 -1.65 4.60; Al 2.08 3.84 -4.43; N -1.41 -3.96 4.62; Sc 6.09 -1.45 0.17; Sc -2.30 -3.68 -4.53; Al 3.05 -1.92 5.19; Al 1.70 3.53 5.17; Al -5.87 0.65 2.72; N 3.49 2.97 4.66; Al 5.02 -4.27 0.28; N 6.14 -1.14 2.23; Al 3.95 1.19 5.22; N -1.86 4.53 4.64; Sc 3.51 -3.64 -4.47; Al -4.95 3.76 2.72; Al 5.00 -1.14 -4.52; Al -3.66 3.84 -4.48; Al -0.81 0.52 -6.88; Al -3.18 -3.43 5.16; Sc -5.14 1.39 -4.50; N 0.79 0.44 6.97; N 5.26 -4.21 2.22; Al -4.48 1.96 5.14; N 4.82 -2.43 4.64; Sc -5.09 4.62 -2.06; Sc 0.63 -1.99 -6.90; Al 2.08 0.51 -6.88; Al -6.57 2.20 -2.04; N -2.31 -0.34 7.08; Al 2.15 -4.97 5.16; N -5.84 0.68 4.65; Al -2.26 -1.99 -6.88; Al 0.62 3.03 -6.87; N -0.06 -2.66 7.08; Al -0.51 -0.85 7.56; N -1.41 2.73 7.07; N -4.95 3.74 4.62; Al -3.71 0.52 -6.88; Sc -2.27 3.02 -6.90; Al 0.39 2.22 7.56; Al 2.51 -0.15 7.50; Al -6.76 4.11 0.29; N 3.02 -1.93 7.08; Al 3.52 -1.99 -6.87; N 1.71 3.55 7.06; Al 6.16 -1.15 5.13; Al -2.70 1.45 7.63; Al -0.81 -4.49 -6.86; Sc 3.52 3.02 -6.82; N -6.72 4.26 2.22; N 3.95 1.20 7.21; Al 1.69 -3.20 7.62; Al 2.07 -4.49 -6.86; N -3.17 -3.43 7.07; Al 4.96 0.50 -6.86; Al 5.27 -4.21 5.16; N -4.47 1.96 7.05; Al -3.62 -1.64 7.60; Al 6.41 -3.63 -4.48; Al -1.39 -3.93 7.60; Al -6.57 3.87 -4.45; Al 3.48 3.10 7.54; Al 7.04 -4.72 2.71; N 2.15 -4.98 7.07; Al -5.15 3.03 -6.86; Al 0.62 -0.33 -9.24; Al 4.81 -2.41 7.59; N 6.17 -1.15 7.03; Al -6.72 4.27 5.14; Al -5.74 0.64 7.54; Al -8.01 4.72 -2.04; Sc -2.27 -0.33 -9.24; Al -0.82 2.17 -9.24; N -0.50 -0.85 9.50; Al 4.95 -4.49 -6.87; Sc 6.41 -2.00 -6.89; N 7.05 -4.70 4.61; Al 2.07 2.17 -9.22; Al -0.83 -2.83 -9.24; N 0.41 2.26 9.48; N 5.27 -4.20 7.07; N 2.58 -0.10 9.44; Al -4.94 3.74 7.60; Al 2.07 -2.83 -9.24; Sc 3.52 -0.34 -9.25; N -2.68 1.45 9.56; Al 0.83 0.47 10.09; Al 3.93 -5.49 7.59; Al -3.71 2.18 -9.24; N 1.69 -3.21 9.55; Al 3.95 1.20 9.38; N -3.62 -1.63 9.50; Al -2.28 -0.37 10.09; Al -3.72 -2.83 -9.24; Sc 0.61 4.68 -9.24; N -1.39 -3.94 9.50; Al -0.08 -2.64 10.09; N 3.50 3.03 9.44; Al -1.34 2.78 10.10; Al -5.15 -0.32 -9.24; Al -2.27 4.68 -9.24; N -6.71 4.29 7.04; Al 3.02 -1.88 10.10; Al 1.73 3.53 10.11; Al 4.96 -2.83 -9.24; N 4.78 -2.39 9.49; N -5.81 0.66 9.44; Al -3.15 -3.41 10.09; Al -4.49 1.93 10.12; N -4.93 3.71 9.49; Al 7.83 -4.50 -6.86; Al 7.03 -4.68 7.63; Al 2.18 -5.03 10.10; Al -6.60 2.18 -9.21; Sc -5.16 4.69 -9.24; N 3.94 -5.48 9.48; Sc 0.62 1.30 -11.57; Al -0.85 -1.17 -11.62; Al 2.08 -1.17 -11.62; Al 6.13 -1.14 10.09; Al -2.27 1.33 -11.62; Al 5.21 -4.18 10.09; Al 3.52 1.33 -11.58; Al 0.60 -3.66 -11.63; Al -3.72 -1.16 -11.62; Al -0.83 3.82 -11.63; Sc -2.31 -3.66 -11.57; Al 2.04 3.83 -11.58; Sc 3.50 -3.67 -11.58; Al 4.96 -1.16 -11.63; Al -0.39 -1.33 12.64; Sc -5.14 1.36 -11.57; N 7.03 -4.67 9.56; Al -3.74 3.86 -11.61; Al 1.03 1.12 12.71; Al -6.69 4.26 10.10; Sc -1.91 1.18 12.73; Al 2.53 -1.32 12.74; Al -8.06 4.68 -9.21; Al -3.30 -1.31 12.63; Al -0.44 3.64 12.67; Sc 1.06 -3.78 12.74; Al -1.86 -3.84 12.64; Sc 3.93 1.17 12.82; Al 2.47 3.63 12.74; Al -3.31 3.73 12.67; Al -4.78 1.21 12.74; Al 6.38 -3.69 -11.61; Al 3.98 -3.84 12.67; Al 5.42 -1.30 12.70; Al -6.62 3.86 -11.58; Al -6.23 3.70 12.71; Sc 6.85 -3.87 12.73"}, "run_times": ["relaxations with the learned potential PET-MAD, which propose the guest's sites, 3 runs (108 to 212 atoms): 177 to 1,049 s each on 16 vCPUs (AMD EPYC).", "r²SCAN relaxation, 23 runs (108 to 212 atoms): 79 to 1,003 s each on 8 vCPUs (AMD EPYC, AMD EPYC 9755, Intel Xeon).", "r²SCAN single point, with a search for lower electronic states, in the DFT code, 2 runs (108 atoms): 346 to 355 s each on 8 vCPUs (AMD EPYC, Intel Xeon).", "PBEsol stresses of the perfect crystal, for its lattice, in the DFT code (4 atoms): 5 s on 16 vCPUs (AMD EPYC).", "PBEsol single point, with a search for lower electronic states, in the DFT code, 2 runs (108 atoms): 118 to 137 s each on 8 vCPUs (AMD EPYC, Intel Xeon).", "RPBE stresses of the perfect crystal, for its lattice, in the DFT code (4 atoms): 5 s on 16 vCPUs (AMD EPYC).", "RPBE single point, with a search for lower electronic states, in the DFT code, 2 runs (108 atoms): 133 to 166 s each on 8 vCPUs (AMD EPYC, Intel Xeon).", "r²SCAN single point, with a search for lower electronic states, in the DFT code, 4 runs (212 atoms): 36 to 140 s each on one H100.", "r²SCAN single point, with a search for lower electronic states, in the DFT code, 7 runs (212 atoms): 615 to 1,719 s each on 16 vCPUs (AMD EPYC, AMD EPYC 9755, Intel Xeon).", "PBEsol single point, with a search for lower electronic states, in the DFT code (212 atoms): 651 s on 16 vCPUs (AMD EPYC).", "PBEsol single point, with a search for lower electronic states, in the DFT code, 4 runs (212 atoms): 25 to 92 s each on one H100.", "RPBE single point, with a search for lower electronic states, in the DFT code (212 atoms): 1,891 s on 16 vCPUs (Intel Xeon).", "RPBE single point, with a search for lower electronic states, in the DFT code, 4 runs (212 atoms): 24 to 98 s each on one H100.", "r²SCAN relaxation, 5 runs (212 atoms): 35 to 66 s each on one H100.", "r²SCAN relaxation, 4 runs (212 atoms): 799 to 3,656 s each on 16 vCPUs (AMD EPYC, Intel Xeon)."]}